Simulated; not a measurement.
{"formula": "Zn2HfO4", "space_group": "C2/m", "property": "infrared spectrum", "method": {"name": "r²SCAN, from the harmonic vibrations at Γ and the Born charges", "program": "dft", "known_error": "In our tests of r²SCAN on 200 measured infrared and Raman lines of 41 crystals, half of the frequencies were within 1.6% and nine in ten within 7%, soft ones worst, but no intensity was compared with a measurement."}, "notes": ["By symmetry, the optical modes are 6Ag + 3Bg, seen in Raman spectra alone; and 3Au + 6Bu, seen in infrared spectra alone.", "Only a few kinds of bond are examined in naming a mode's motion, so it may also stretch others.", "The lines are at their harmonic, transverse frequencies. Stability away from Γ wasn't calculated. Intensities are areas, averaged over directions and for a mole of the formula as it's written. A relative one has the largest as 100, and is null where symmetry forbids the line. Brackets give the direction of the field that is absorbed. Only the main shares of the kinetic energy are given.", "The values leave out spin–orbit coupling.", "The remaining notes are on the crystal's structure and ground state.", "The gap in r²SCAN is typically 20 to 30% too narrow, by our tests."], "values": {"infrared_active_lines": 9, "strongest_line_cm-1": 296, "its_intensity_km_per_mol": 1880, "total_intensity_km_per_mol": 5323, "highest_polar_longitudinal_frequency_cm-1": 712, "lines": [{"frequency_cm-1": 84, "symmetry": "Ag", "relative_intensity": null, "raman_active": true, "kinetic_energy": "Zn 75%, O 25%"}, {"frequency_cm-1": 95, "symmetry": "Au (∥ b)", "relative_intensity": 1, "raman_active": false, "kinetic_energy": "Zn 48%, Hf 45%"}, {"frequency_cm-1": 143, "symmetry": "Bg", "relative_intensity": null, "raman_active": true, "kinetic_energy": "Zn 92%"}, {"frequency_cm-1": 153, "symmetry": "Bu (⊥ b)", "relative_intensity": 17, "raman_active": false, "kinetic_energy": "Zn 49%, O 36%"}, {"frequency_cm-1": 206, "symmetry": "Ag", "relative_intensity": null, "raman_active": true, "kinetic_energy": "O 60%, Zn 40%"}, {"frequency_cm-1": 236, "symmetry": "Bu (⊥ b)", "relative_intensity": 5, "raman_active": false, "kinetic_energy": "Hf 50%, Zn 43%"}, {"frequency_cm-1": 255, "symmetry": "Bu (⊥ b)", "relative_intensity": 32, "raman_active": false, "kinetic_energy": "O 56%, Hf 36%"}, {"frequency_cm-1": 279, "symmetry": "Ag", "relative_intensity": null, "raman_active": true, "kinetic_energy": "Zn 80%, O 20%"}, {"frequency_cm-1": 296, "symmetry": "Au (∥ b)", "relative_intensity": 100, "raman_active": false, "kinetic_energy": "O 86%"}, {"frequency_cm-1": 371, "symmetry": "Bu (⊥ b)", "relative_intensity": 27, "raman_active": false, "kinetic_energy": "O 79%, Zn 21%", "motion": "stretches Zn–O"}, {"frequency_cm-1": 392, "symmetry": "Ag", "relative_intensity": null, "raman_active": true, "kinetic_energy": "O 100%"}, {"frequency_cm-1": 440, "symmetry": "Au (∥ b)", "relative_intensity": 6, "raman_active": false, "kinetic_energy": "O 90%", "motion": "stretches Zn–O"}, {"frequency_cm-1": 440, "symmetry": "Bg", "relative_intensity": null, "raman_active": true, "kinetic_energy": "O 99%"}, {"frequency_cm-1": 448, "symmetry": "Bu (⊥ b)", "relative_intensity": 57, "raman_active": false, "kinetic_energy": "O 93%", "motion": "stretches Zn–O"}, {"frequency_cm-1": 484, "symmetry": "Bg", "relative_intensity": null, "raman_active": true, "kinetic_energy": "O 93%", "motion": "stretches Zn–O"}, {"frequency_cm-1": 590, "symmetry": "Bu (⊥ b)", "relative_intensity": 37, "raman_active": false, "kinetic_energy": "O 96%", "motion": "stretches Zn–O"}, {"frequency_cm-1": 616, "symmetry": "Ag", "relative_intensity": null, "raman_active": true, "kinetic_energy": "O 97%", "motion": "stretches Zn–O"}, {"frequency_cm-1": 737, "symmetry": "Ag", "relative_intensity": null, "raman_active": true, "kinetic_energy": "O 98%", "motion": "stretches Zn–O"}]}, "structure": {"cell": {"a": 11.036, "b": 3.248, "c": 5.208, "beta": 107.43}, "sites": [["Zn", "4i", 0.3345, 0, 0.4068], ["Hf", "2a", 0, 0, 0], ["O", "4i", 0.1448, 0, 0.3671], ["O", "4i", 0.4151, 0, 0.1344]], "relaxed_in": "r²SCAN", "starting_structure": "a calculated one from the Alexandria database"}, "ground_state": {"method": "r²SCAN", "program": "dft", "energy_above_hull_meV_per_atom": 68, "magnetic_order": "none"}, "notes_on_the_results": {"notes": ["The Born charges, as means over directions and each element's atoms, are 2.14 for Zn, 5.16 for Hf and −2.36 for O. A line's dipole needn't follow from the mean Born charges, since their principal values run from 3.80 to 6.21 for Hf and from −3.22 to −1.36 for O."]}, "run_times": {"this_property": ["r²SCAN DFPT Γ-point phonons, permittivity and Born charges with their ground state (7 atoms, 120 k-points, further k-points of its own for the field's response): 26 s on 4 vCPUs (AMD EPYC 9R45)."]}}